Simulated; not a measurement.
{"formula": "TlCr2Se4", "space_group": "P2/m", "property": "band gap", "method": {"name": "HSE06, without phonons or spin–orbit coupling", "program": "dft", "known_error": "In our tests HSE06 left no gap in two magnets that are measured to have one of about 1 eV or more."}, "notes": ["The calculation keeps the crystal's symmetry, so it could miss a gap that needs orbitals or charges to order, or atoms to pair.", "The remaining notes are on the crystal's structure and ground state.", "Without a U, r²SCAN+rVV10 can turn an insulating sulfide or selenide with moments into a metal, as r²SCAN did GaV₄S₈ in our tests, though most such metals had no gap in HSE06 either.", "r²SCAN+rVV10 can give a metal moments that are too large, or that the real one lacks, and can choose the wrong order."], "structure": {"cell": {"a": 6.182, "b": 3.627, "c": 7.733, "beta": 90.51}, "sites": [["Tl", "1a", 0, 0, 0], ["Cr", "1c", 0, 0, 0.5], ["Cr", "1h", 0.5, 0.5, 0.5], ["Se", "2m", 0.3342, 0, 0.3161], ["Se", "2n", 0.1674, 0.5, 0.6834]], "relaxed_in": "r²SCAN+rVV10", "starting_structure": "a calculated one, made by putting other elements into a structure from the Materials Project or the Crystallography Open Database and relaxing it with the learned potential PET-OMat"}, "values": {"band_gap_eV": 0.0}, "ground_state": {"method": "r²SCAN+rVV10", "program": "dft", "energy_above_hull_meV_per_atom": 33, "band_gap_eV": 0.0, "band_gap_with_spin_orbit_eV": 0.0, "magnetic_order": "ferromagnetic"}, "notes_on_the_results": {"notes": ["Neither spin has a gap at the Fermi level in HSE06."]}, "run_times": {"this_property": ["HSE06 single point with band energies, 2 runs (7 atoms, 96 k-points, bands at 6 k-points, spin-polarised): 1.7 to 2.3 min each on 16 vCPUs (Intel Xeon).", "PBEsol+U single point, 6 runs (7 atoms, 18 k-points, spin-polarised): 9 to 13 s each on 4 vCPUs (Intel Xeon), summing to 69 s.", "PBEsol+U search for the lowest filling of the orbitals (7 atoms, 18 k-points, spin-polarised, light settings): 16 s on 4 vCPUs (Intel Xeon).", "Together these used 69 vCPU-minutes."]}}